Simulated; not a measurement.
{"formula": "Ba5Bi5O13", "space_group": "C2", "property": "band gap", "method": {"name": "HSE06, without phonons or spin–orbit coupling, but for the values that name the coupling", "program": "dft"}, "notes": ["The change that spin–orbit coupling makes to the gap is from HSE06 made self-consistent with it.", "Coordinates of k are in the reciprocal axes of the conventional cell."], "caution": "The crystal's structure or ground state is in some doubt; see the notes after the results.", "values": {"band_gap_eV": 0.99, "gap_type": "direct", "valence_top_at": "zone-boundary point k = (0, 0, 0.5)", "conduction_bottom_at": "zone-boundary point k = (0, 0, 0.5)", "least_direct_gap_eV": 0.99, "band_gap_with_spin_orbit_eV": 0.97, "least_direct_gap_with_spin_orbit_eV": 0.97}, "structure": {"cell": {"a": 11.178, "b": 5.965, "c": 25.752, "beta": 101.39}, "sites": [["Ba", "4c", 0.0749, 0, 0.1492], ["Ba", "4c", 0.0407, 0.5962, 0.6512], ["Ba", "4c", 0.1573, 0.1412, 0.4541], ["Ba", "4c", 0.148, 0.4428, 0.9593], ["Ba", "4c", 0.221, 0.0389, 0.7501], ["Bi", "2a", 0, 0.9656, 0], ["Bi", "2b", 0, 0.6395, 0.5], ["Bi", "4c", 0.1181, 0.0607, 0.3006], ["Bi", "4c", 0.0742, 0.5214, 0.8011], ["Bi", "4c", 0.2267, 0.4703, 0.1059], ["Bi", "4c", 0.1904, 0.1181, 0.6029], ["O", "4c", 0.0004, 0.323, 0.2656], ["O", "4c", 0.0133, 0.813, 0.7442], ["O", "4c", 0.0886, 0.5384, 0.1684], ["O", "4c", 0.0294, 0.1355, 0.6325], ["O", "4c", 0.1612, 0.9429, 0.9547], ["O", "4c", 0.1074, 0.655, 0.4423], ["O", "4c", 0.1223, 0.4063, 0.5426], ["O", "4c", 0.0771, 0.2446, 0.0509], ["O", "4c", 0.1262, 0.9047, 0.539], ["O", "4c", 0.1487, 0.7511, 0.0683], ["O", "4c", 0.2485, 0.3325, 0.3442], ["O", "4c", 0.1336, 0.192, 0.8437], ["O", "4c", 0.2306, 0.0484, 0.2433]], "relaxed_in": "r²SCAN", "starting_structure": "a calculated one from the Alexandria database"}, "ground_state": {"method": "r²SCAN", "program": "dft", "energy_above_hull_meV_per_atom": 57, "band_gap_eV": 0.64, "band_gap_with_spin_orbit_eV": 0.63, "magnetic_order": "none"}, "notes_on_the_results": {"notes": ["The coupling changes the ground state's gap, and its direct gaps on average, by so little that the bands are taken not to be inverted by it.", "The remaining notes are on the crystal's structure and ground state.", "The crystal's relaxation moved far from the starting structure.", "The ground state's band edges weren't searched for again with spin–orbit coupling, so its gap with that may be too wide."], "on_the_method": {"known_error": "In our tests on 27 semiconductors to which it gave under 1 eV, HSE06 missed the measured gap by 0.2 eV on average."}}, "run_times": {"this_property": ["HSE06 single point with band energies, 3 runs (46 atoms): from 97 s (9 k-points, bands at 5 k-points) to 2.1 min (16 k-points, bands at 3 k-points) on 32 vCPUs (AMD EPYC), summing to 5.4 min.", "HSE06+SOC single point with band energies (46 atoms, 12 k-points, bands at 1 k-point): 32 min on 8 vCPUs (AMD EPYC).", "Together these used 7.2 vCPU-hours."]}}